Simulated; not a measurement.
{"formula": "LaY2P3", "space_group": "P-3m1", "property": "band gap", "method": {"name": "HSE06, without phonons or spin–orbit coupling", "program": "dft", "known_error": "In our tests HSE06 closed several narrow gaps, of up to 0.3 eV, and an optical one of 0.75 eV. A zero can also be false where the real crystal has a lower symmetry."}, "structure": {"cell": {"a": 4.109, "c": 10.074}, "sites": [["La", "1a", 0, 0, 0], ["Y", "2d", "1/3", "2/3", 0.34], ["P", "1b", 0, 0, 0.5], ["P", "2d", "1/3", "2/3", 0.8207]], "relaxed_in": "r²SCAN", "starting_structure": "a calculated one from the Open Quantum Materials Database"}, "values": {"band_gap_eV": 0.0}, "ground_state": {"method": "r²SCAN", "program": "dft", "energy_above_hull_meV_per_atom": 16, "band_gap_eV": 0.0, "magnetic_order": "none"}, "notes_on_the_results": {"notes": ["The valence and conduction bands overlap, by at least 0.20 eV."]}, "run_times": {"this_property": ["HSE06 single point (6 atoms, 144 k-points): 24 s on 16 vCPUs (Intel Xeon)."]}}